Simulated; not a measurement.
{"formula": "Ir3Zn", "space_group": "Imm2", "property": "optical response and colour of a metal", "method": {"name": "r²SCAN", "program": "dft", "known_error": "In our tests on 21 metals, its reflectance near 633 nm missed the measured one by 4 percentage points in the median, but by 19 to 28 in copper, TiN and AuAl₂, and in an earlier test by 38 in VN."}, "notes": ["The spectrum is that of independent particles, without local fields or spin–orbit coupling. The free electrons' damping isn't calculated, but taken as 0.1 eV. The transitions between bands are smeared by 0.1 eV, and their lifetimes, which would smooth peaks and dips, are left out.", "A reflectance is a flat surface's at normal incidence, and the colour is that of its mirror reflection in daylight. They and ε are means over polarisations. The film is free-standing and has that mean ε, and the sunlight is AM1.5G. The sphere is far smaller than the wavelength, and a value for a range is a mean over photon energy. The dip is the lowest clear local minimum from 390 to 750 nm, and its place is only rough.", "The lowest plasmon is taken as the first energy at which ε₁ rises through zero with an ε₂ under 2, or under 5 if that zero is sharp."], "caution": "The crystal's structure or ground state is in some doubt; see the notes after the results.", "values": {"unscreened_plasma_energy_of_free_electrons_eV": 5.65, "least_unscreened_plasma_energy_over_polarisations_eV": 3.67, "polarisation_of_plasmon_and_onset": "along a", "lowest_plasmon_eV": null, "interband_onset_eV": null, "reflectance_percent": {"450 nm": 63, "550 nm": 62, "633 nm": 66, "650 nm": 66}, "permittivity_at_633_nm": {"ε1": -6.9, "ε2": 34}, "dip_in_reflectance": {"wavelength_nm": 510, "reflectance_percent": 61}, "interband_ε2": {"0.5 eV": 61, "0.75 eV": 60, "1 eV": 53, "1.25 eV": 50, "1.5 eV": 48, "2 eV": 33, "3 eV": 24, "5 eV": 7.6}, "plasmonic_quality_−ε1/ε2_at_633_nm": 0.21, "colour_CIELAB": {"L*": 83, "a*": 2, "b*": 1, "C*": 2}, "sunlight_absorbed_by_an_opaque_piece_percent": 33, "daylight_through_a_10_nm_film_percent": 14, "width_of_hyperbolic_range_eV": 0.0, "absorption_of_a_small_sphere_in_water_um2_per_um3": {"400 to 700 nm": 9.5, "700 to 1350 nm": 2.9}, "mean_interband_ε2_from_800_to_2500_nm": 54}, "structure": {"cell": {"a": 2.731, "b": 8.726, "c": 4.711}, "sites": [["Ir", "2a", 0, 0, 0], ["Ir", "4d", 0, 0.255, 0.3112], ["Zn", "2b", 0, 0.5, 0.9861]], "relaxed_in": "r²SCAN", "starting_structure": "a calculated one, made by putting other elements into a structure from the Materials Project or the Crystallography Open Database and relaxing it with the learned potential PET-OMat"}, "ground_state": {"method": "r²SCAN", "program": "dft", "energy_above_hull_meV_per_atom": 0, "magnetic_order": "none"}, "notes_on_the_results": {"notes": ["The DFT code found the electrons' ground state again for the spectrum, with its own PAW datasets, at the structure that an earlier build had relaxed. The spectrum's ε₁ includes, at each photon energy, the part from the empty bands above those that are summed, and from the atoms' cores where their datasets allow that.", "The free electrons' plasma energy is 5.65 eV (7.3 along a, 3.7 along b and 5.5 along c). The plasmon is given for light polarised along a, where the crystal conducts best. That polarisation's ε₁ first rises through zero at 6.92 eV, but with an ε₂ of 4.9 that is too damped to count as a plasmon. With such a loss a zero counts only if its width is under a fifth of its energy, and this one's width is 5.82 eV. That polarisation has no plasmon up to 24 eV.", "For light polarised along a, the ε₂ of the transitions between bands is already over 1 at 0.3 eV, the lowest energy that is looked at, so no onset is given.", "At 633 nm, depending on the polarisation, it reflects 68% along a, 65% along b and 65% along c, a contrast of 3 points.", "The absorption of a small sphere of it in water has no strong, clear peak between 0.5 and 5 eV, but rises to 70 μm² per μm³ by 5 eV. The sphere's plasmon needs ε₁ near −3.5 and a small ε₂.", "From 0.35 eV to 1.72 eV, ε₁ is negative for one polarisation and positive for another, and that is the widest of several such stretches. But to count as hyperbolic it has to be larger in size than ε₂ in both, and no such range is 0.05 eV wide. Within that stretch it comes nearest at 0.55 eV, where ε is −118 + 84i along a, 37 + 80i along b and −54 + 73i along c.", "The remaining notes are on the crystal's structure and ground state.", "Learned potentials relaxed some other structures of this formula and put them higher, and DFT didn't calculate them, so one may still be lower."]}, "run_times": {"this_property": ["r²SCAN single point with independent-particle optics (4 atoms, 1,080 k-points, 35 empty bands, k·p interpolation between the k-points): 55 s on 16 vCPUs (Intel Xeon)."]}}